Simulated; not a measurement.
{"material": "amorphous SiO₂/largely crystalline HfO₂ with an oxide layer of 75% Ge and 25% Gd", "family": "dipole layers between amorphous silica and largely crystalline hafnia", "design": {"dopant": "Gd", "codopant": "Ge", "share": 75}, "added_cations_1e14_per_cm2": {"Gd": 1.81, "Ge": 5.44}, "method": "Learned potentials made this structure. NEP89 quenched the two films, and PET-MAD relaxed them, and then, with every mass set to 25 u, melted the middle of the stack at 5000 K, held it at 3200 K for 4.5 ps, cooled it to 1400 K in 9 ps and then to 100 K, and relaxed it. r²SCAN in VASP at 420 eV (PAW, Γ point, dipole correction) then relaxed it for up to 12 steps, towards 0.12 eV/Å. Atoms tagged 0 stayed where the potentials put them, and those tagged 2 moved as one body. A threshold shift is the vacuum step of a blank, which is the same stack with a layer of HfO₂, less this stack's. The learned potential is poor for open 4f shells, so it melted Y in place of Gd, and only the DFT relaxation tells the two apart. There Gd is trivalent, with its 4f electrons held in the core, so their levels are left out of the gap. Our DFT code has no PAW file of Eu, Gd or Yb with 4f in the core, so VASP calculated these cells. The undoped ones are our DFT code's.", "check_against_measurements": "This method missed its check: for six elements, differences between mean shifts were 0.32 V off, where 0.25 was allowed and predicting no change gives 0.44. That supports a large change's direction, and not its size. The other quantities are unchecked. Measured with Gd alone, in other stacks: about −0.35 V from a cap of unknown dose, though +0.11 V without the gate's silicon overlayer (Caraveo-Frescas et al., Applied Physics Letters, 2012). No measured shift was compared for Ge.", "limits": "There is no silicon channel, gate metal or fixed charge, and the layer was put at the interface by hand. The potentials have no explicit long-range electrostatics. PET-MAD's energies favour large dipoles more than r²SCAN's do, so it probably exaggerates differences between layers. The slab's free faces can set its gap. The melt's height is fixed by an assumed volume for each oxide, which the added thickness mostly repeats.", "note": "This is one small glass. Its step scatters from glass to glass by 0.6 to 1.2 V, depending on the layer, so only the mean of many is a prediction. A state's shares are of its weight inside VASP's PAW spheres, and another division would give other shares.", "zero_of_the_shifts": "The blank only adds HfO₂ to HfO₂, which should shift nothing, yet its vacuum step lies 0.26 ± 0.05 V from that of the stack with no layer, for an unknown cause. So the zero of these shifts is unsure by about that much, and those from the blank were mostly more negative than the measured ones. This layer's mean shift is negative from the blank and positive from the stack with no layer, so the calculation doesn't show which way it moves a threshold.", "threshold_shift_of_all_cells_V": {"mean": -0.176, "standard_error": 0.08, "cells": 125, "mean_from_the_stack_with_no_layer": 0.092}, "r2SCAN": {"vacuum_step_hafnia_less_silica_eV": -1.093, "slab_gap_eV": 3.97, "highest_filled_state_shares": {"O": 0.94, "Si": 0.0, "Hf": 0.06, "Ge": 0.0, "Gd": 0.0}, "lowest_empty_state_shares": {"O": 0.47, "Si": 0.02, "Hf": 0.18, "Ge": 0.3, "Gd": 0.03}, "threshold_shift_V": -0.736, "largest_force_left_eV_per_angstrom": 0.243, "dopants": {"Gd": {"effective_coordination_number": 4.51, "oxygen_bond_angstrom": 2.242, "share_of_its_oxygens_on_Si": 0.18, "share_of_its_oxygens_on_Hf": 0.64}, "Ge": {"effective_coordination_number": 3.96, "oxygen_bond_angstrom": 1.749, "share_of_its_oxygens_on_Si": 0.33, "share_of_its_oxygens_on_Hf": 0.52}}, "Si_O_Si_bridges": 42, "oxygens_on_one_Si": 12, "O_O_bonds": 0}, "structure_from_the_learned_potentials": {"cell_angstrom": [10.5, 10.5, 29.0], "elements": "O O Si O O Si O O O O Si Si O Si O O Si Si Si O Si O O O Si Si O O O O Si Si O O O O Si O O O O O Si O Si Si O Si O O O O Si O O O O O O O O Si O Si Si Si O O Si O O O O O Hf O O O O O O Hf Hf Hf Hf O Hf Hf O O O O O O O Hf O Hf O O O O O O Hf O Hf Hf O O Hf O Hf O O O O O Hf Hf Hf O O Hf O O O Hf O O O Hf Hf O O Hf O O O O Hf Hf O O O O O O Ge Gd O O O O O Ge O O Gd Ge O Ge Ge Ge O O O", "tags": "10011100110111100111001010010100011010000001010000110001011001111111010121122121211112211111222221211221122211222122111111112222111221221211222211111111111111111111111", "positions_angstrom": [[2.168, 7.667, 10.464], [4.109, 6.675, 7.328], [1.584, 4.051, 7.851], [5.606, 5.609, 13.012], [7.282, 5.743, 10.912], [4.702, 2.702, 11.212], [2.352, 7.379, 5.575], [8.678, 5.124, 7.468], [4.336, 1.529, 10.202], [8.222, 3.761, 9.428], [1.629, 8.667, 6.296], [6.642, 6.512, 12.207], [6.68, 0.689, 14.37], [1.579, 8.841, 9.491], [9.019, 9.238, 12.154], [1.655, 8.47, 7.922], [7.398, 9.168, 8.384], [1.681, 6.898, 11.827], [10.0, 1.744, 12.206], [8.991, 1.4, 15.376], [3.836, 0.393, 6.153], [2.869, 3.189, 7.383], [10.152, 7.909, 14.515], [0.127, 3.354, 7.687], [0.195, 2.644, 19.214], [7.943, 5.652, 6.104], [7.91, 9.407, 5.284], [0.037, 9.06, 9.881], [6.96, 10.434, 7.464], [5.015, 9.671, 9.844], [5.672, 6.67, 7.748], [6.789, 10.482, 5.843], [5.194, 10.15, 5.603], [2.441, 10.208, 9.67], [5.985, 7.919, 11.633], [5.534, 3.272, 6.51], [9.352, 9.801, 10.677], [0.074, 8.82, 5.808], [6.182, 8.06, 8.444], [6.534, 6.389, 6.417], [7.602, 4.289, 5.232], [2.514, 9.981, 5.901], [3.943, 3.288, 6.154], [1.908, 5.318, 11.774], [9.007, 8.393, 6.01], [5.456, 9.411, 11.383], [3.984, 0.674, 7.759], [2.973, 6.073, 6.322], [8.116, 2.613, 7.135], [3.692, 1.853, 5.399], [3.242, 3.242, 11.651], [1.727, 4.055, 9.51], [9.042, 3.619, 7.983], [3.614, 4.779, 5.5], [7.008, 1.477, 5.199], [7.698, 8.63, 15.4], [8.846, 6.849, 5.457], [5.762, 3.626, 10.463], [8.354, 1.958, 12.582], [8.65, 8.45, 7.608], [5.913, 5.393, 8.716], [3.923, 0.26, 9.324], [0.483, 3.005, 11.727], [1.785, 3.85, 11.135], [6.891, 1.281, 12.821], [6.854, 4.634, 9.832], [9.862, 0.828, 10.868], [7.397, 3.574, 14.988], [7.038, 2.917, 5.969], [7.988, 9.656, 9.792], [1.665, 5.462, 7.073], [5.569, 2.323, 12.628], [0.413, 6.064, 23.795], [8.046, 3.525, 17.552], [2.507, 4.404, 19.678], [8.053, 7.805, 21.786], [5.333, 0.809, 21.981], [0.083, 7.041, 11.939], [8.098, 2.553, 23.74], [6.517, 9.603, 19.682], [0.408, 2.564, 23.8], [5.092, 9.469, 18.412], [2.47, 7.91, 19.658], [10.383, 6.198, 18.202], [1.939, 3.987, 16.461], [0.406, 9.566, 23.801], [6.805, 4.304, 23.368], [4.899, 6.13, 18.111], [3.9, 9.486, 20.149], [4.11, 0.74, 18.326], [3.247, 5.14, 17.791], [5.879, 4.569, 18.962], [8.053, 4.302, 21.782], [8.098, 9.55, 23.746], [5.332, 4.309, 21.978], [1.555, 7.815, 23.372], [0.083, 0.812, 21.984], [2.553, 0.995, 19.664], [2.803, 7.82, 21.785], [3.783, 7.916, 18.076], [2.77, 2.854, 18.121], [8.053, 0.801, 21.788], [5.332, 7.812, 21.98], [6.62, 2.113, 19.268], [4.861, 2.665, 18.302], [0.081, 7.814, 21.985], [4.217, 2.56, 22.267], [6.804, 7.805, 23.37], [1.074, 2.383, 15.745], [3.191, 4.266, 15.068], [1.553, 0.814, 23.375], [8.102, 6.049, 23.741], [9.468, 2.559, 22.269], [3.953, 2.682, 20.222], [5.656, 2.558, 23.795], [2.849, 9.566, 23.745], [4.077, 9.713, 12.224], [1.363, 2.693, 20.349], [7.696, 4.038, 19.611], [10.369, 9.789, 18.308], [7.471, 1.681, 16.477], [0.618, 1.258, 18.512], [3.922, 6.096, 20.075], [7.8, 0.497, 19.75], [2.804, 4.312, 21.782], [2.854, 6.064, 23.736], [2.851, 2.567, 23.743], [9.47, 6.058, 22.268], [9.18, 8.066, 17.849], [6.289, 7.689, 17.725], [8.496, 6.053, 16.58], [9.466, 9.561, 22.272], [6.802, 0.804, 23.372], [5.815, 5.375, 16.35], [5.66, 6.058, 23.792], [4.221, 6.061, 22.263], [1.293, 6.113, 19.733], [0.082, 4.309, 21.984], [8.877, 5.592, 19.496], [1.501, 9.736, 19.637], [1.558, 4.312, 23.37], [4.216, 9.562, 22.27], [5.655, 9.557, 23.798], [2.804, 0.818, 21.788], [5.164, 8.509, 14.404], [7.921, 6.852, 13.158], [6.078, 10.352, 16.718], [0.258, 0.975, 13.429], [7.444, 4.667, 16.307], [5.167, 4.07, 14.427], [0.45, 4.03, 18.4], [8.544, 0.529, 17.877], [0.848, 5.755, 16.476], [9.394, 9.791, 20.108], [2.522, 7.469, 13.139], [3.567, 8.842, 13.632], [0.404, 10.088, 16.266], [5.552, 2.547, 16.486], [1.296, 8.009, 15.716], [6.273, 9.612, 15.138], [9.238, 2.564, 19.992], [7.814, 7.688, 16.861], [0.166, 1.019, 15.216], [9.398, 7.75, 13.007], [6.538, 0.045, 11.852], [1.046, 7.972, 18.02], [2.676, 9.481, 14.922]]}, "structure_after_r2SCAN": {"cell_angstrom": [10.5, 10.5, 29.0], "elements": "O O Si O O Si O O O O Si Si O Si O O Si Si Si O Si O O O Si Si O O O O Si Si O O O O Si O O O O O Si O Si Si O Si O O O O Si O O O O O O O O Si O Si Si Si O O Si O O O O O Hf O O O O O O Hf Hf Hf Hf O Hf Hf O O O O O O O Hf O Hf O O O O O O Hf O Hf Hf O O Hf O Hf O O O O O Hf Hf Hf O O Hf O O O Hf O O O Hf Hf O O Hf O O O O Hf Hf O O O O O O Ge Gd O O O O O Ge O O Gd Ge O Ge Ge Ge O O O", "tags": "10011100110111100111001010010100011010000001010000110001011001111111010121122121211112211111222221211221122211222122111111112222111221221211222211111111111111111111111", "positions_angstrom": [[2.094, 7.778, 10.483], [4.109, 6.675, 7.328], [1.584, 4.051, 7.851], [5.448, 5.874, 12.868], [7.269, 5.813, 10.905], [4.605, 2.839, 11.158], [2.352, 7.379, 5.575], [8.678, 5.124, 7.468], [4.159, 1.677, 10.173], [8.227, 3.794, 9.434], [1.629, 8.667, 6.296], [6.621, 6.673, 12.145], [6.598, 1.07, 14.315], [1.544, 8.923, 9.47], [8.996, 9.422, 12.142], [1.655, 8.47, 7.922], [7.398, 9.168, 8.384], [1.612, 7.056, 11.865], [9.862, 1.981, 12.097], [8.805, 2.025, 15.32], [3.836, 0.393, 6.153], [2.869, 3.189, 7.383], [9.991, 8.22, 14.571], [0.127, 3.354, 7.687], [-0.16, 3.212, 19.073], [7.943, 5.652, 6.104], [7.91, 9.407, 5.284], [0.017, 9.221, 9.862], [6.96, 10.434, 7.464], [5.088, 9.855, 9.789], [5.672, 6.67, 7.748], [6.789, 10.482, 5.843], [5.194, 10.15, 5.603], [2.431, 10.265, 9.647], [6.074, 8.11, 11.554], [5.534, 3.272, 6.51], [9.313, 9.941, 10.651], [0.074, 8.82, 5.808], [6.182, 8.06, 8.444], [6.534, 6.389, 6.417], [7.602, 4.289, 5.232], [2.514, 9.981, 5.901], [3.943, 3.288, 6.154], [1.832, 5.477, 11.77], [9.007, 8.393, 6.01], [5.493, 9.578, 11.332], [3.984, 0.674, 7.759], [2.973, 6.073, 6.322], [8.116, 2.613, 7.135], [3.692, 1.853, 5.399], [3.185, 3.439, 11.649], [1.731, 4.159, 9.491], [9.042, 3.619, 7.983], [3.614, 4.779, 5.5], [7.008, 1.477, 5.199], [7.53, 9.126, 15.349], [8.846, 6.849, 5.457], [5.755, 3.655, 10.426], [8.228, 2.264, 12.433], [8.65, 8.45, 7.608], [5.913, 5.393, 8.716], [3.899, 0.35, 9.322], [0.387, 3.202, 11.634], [1.722, 4.022, 11.114], [6.802, 1.551, 12.741], [6.863, 4.672, 9.84], [9.744, 1.001, 10.801], [7.139, 4.054, 14.869], [7.038, 2.917, 5.969], [7.96, 9.702, 9.783], [1.665, 5.462, 7.073], [5.425, 2.494, 12.579], [0.046, 6.69, 23.623], [7.736, 4.062, 17.434], [2.163, 4.947, 19.555], [7.686, 8.431, 21.614], [4.966, 1.436, 21.809], [0.025, 7.197, 12.046], [7.73, 3.179, 23.569], [6.19, 10.226, 19.503], [0.041, 3.19, 23.628], [4.757, 10.041, 18.269], [2.163, 8.487, 19.505], [10.095, 6.752, 18.1], [1.662, 4.494, 16.349], [0.039, 10.192, 23.629], [6.438, 4.93, 23.196], [4.609, 6.702, 17.97], [3.582, 10.018, 19.979], [3.873, 1.354, 18.255], [3.139, 5.408, 17.714], [5.619, 5.226, 18.858], [7.686, 4.928, 21.611], [7.73, 10.176, 23.574], [4.965, 4.935, 21.806], [1.188, 8.441, 23.2], [-0.284, 1.438, 21.812], [2.221, 1.606, 19.468], [2.436, 8.447, 21.613], [3.435, 8.456, 17.864], [2.373, 3.265, 17.979], [7.686, 1.427, 21.616], [4.965, 8.438, 21.808], [6.264, 2.746, 19.139], [4.512, 3.333, 18.14], [-0.286, 8.44, 21.813], [3.85, 3.186, 22.095], [6.437, 8.431, 23.199], [0.88, 2.906, 15.528], [2.947, 4.823, 15.01], [1.186, 1.44, 23.203], [7.735, 6.675, 23.569], [9.101, 3.185, 22.098], [3.615, 3.346, 20.05], [5.289, 3.184, 23.623], [2.482, 10.192, 23.574], [4.059, 9.848, 12.081], [1.018, 3.272, 20.205], [7.386, 4.638, 19.471], [10.034, 10.341, 18.212], [7.201, 2.215, 16.327], [0.225, 1.826, 18.37], [3.596, 6.727, 19.896], [7.442, 1.136, 19.592], [2.437, 4.938, 21.61], [2.487, 6.69, 23.564], [2.484, 3.193, 23.572], [9.103, 6.684, 22.097], [8.868, 8.595, 17.84], [5.992, 8.231, 17.614], [8.23, 6.557, 16.51], [9.099, 10.187, 22.1], [6.435, 1.43, 23.2], [5.531, 5.9, 16.226], [5.293, 6.684, 23.62], [3.854, 6.687, 22.092], [1.012, 6.664, 19.593], [-0.285, 4.935, 21.812], [8.619, 6.154, 19.408], [1.206, 10.345, 19.448], [1.191, 4.938, 23.198], [3.849, 10.188, 22.099], [5.288, 10.183, 23.627], [2.436, 1.444, 21.617], [5.015, 8.836, 14.389], [7.861, 6.997, 13.154], [5.737, 10.858, 16.586], [0.044, 1.251, 13.377], [7.155, 5.192, 16.163], [4.874, 4.381, 14.286], [0.129, 4.589, 18.254], [8.191, 1.078, 17.731], [0.684, 6.297, 16.456], [9.046, 10.428, 19.97], [2.464, 7.684, 13.138], [3.459, 9.122, 13.527], [0.186, 10.609, 16.196], [5.264, 3.051, 16.354], [1.189, 8.538, 15.71], [6.063, 10.03, 15.08], [8.889, 3.146, 19.854], [7.552, 8.184, 16.811], [-0.061, 1.52, 15.137], [9.312, 7.957, 13.051], [6.515, 0.241, 11.852], [0.715, 8.529, 17.963], [2.524, 9.952, 14.674]]}, "run_times": ["melt and quench of 2 cells with the learned potential PET-MAD, 64 runs (167 atoms): 2,115 to 6,260 s each on 4 vCPUs (AMD EPYC, Intel Xeon).", "r²SCAN relaxation in VASP, 127 runs (167 atoms): 898 to 16,058 s each on 16 vCPUs (AMD EPYC, Intel Xeon).", "HSE06 single point in VASP, 4 runs (167 atoms): 1,691 to 2,529 s each on 16 vCPUs (AMD EPYC).", "r²SCAN relaxation in VASP, with no result as it passed its time limit: 24,004 s on 16 vCPUs (AMD EPYC)."]}